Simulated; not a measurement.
{"formula": "Mo2MnGaN", "space_group": "P4/mmm", "property": "magnetic moments under pressure", "method": {"name": "r²SCAN, from cells of slightly less and more volume with the shape and atoms relaxed, at 0 K", "program": "dft", "known_error": "In our tests of r²SCAN on three strongly magnetic metals, the net moment's fall with pressure was within 12% of the measured one in two of them, but three times too small in YFe₂, and in 29 crystals whose d ln m/d ln V was 1 or more, another meta-GGA found no magnetic order in half, and typically differed by a factor of two in the rest."}, "notes": ["The remaining notes are on the crystal's structure and ground state.", "r²SCAN can give a metal moments that are too large, or that the real one lacks, and can choose the wrong order."], "values": {"log_moment_slope_with_log_volume": 2.04, "hydrostatic_bulk_modulus_GPa": 206}, "structure": {"cell": {"a": 4.133, "c": 3.823}, "sites": [["Mo", "2e", 0, 0.5, 0.5], ["Mn", "1a", 0, 0, 0], ["Ga", "1c", 0.5, 0.5, 0], ["N", "1b", 0, 0, 0.5]], "relaxed_in": "r²SCAN", "starting_structure": "a calculated one from the Alexandria database"}, "ground_state": {"method": "r²SCAN", "program": "dft", "energy_above_hull_meV_per_atom": 128, "magnetic_order": "ferromagnetic"}, "notes_on_the_results": {"notes": ["With 2% less and more volume (steps of 0.02 in ln V), and the shape and atoms relaxed, in the same magnetic order, the pressure changes by +4.34 and −3.89 GPa, which is a bulk modulus of 206 GPa. Each 1% of volume changes a by 0.30% and c by 0.41%.", "The integral of the spin density's size, which is 0.88 μB per atom, changes by −3.85% when squeezed and by +4.31% when stretched, so d ln m/d ln V is 2.04. The net moment changes by +0.019 and −0.039 μB per formula unit."]}, "run_times": {"this_property": ["r²SCAN relaxation in a fixed cell, 7 runs (5 atoms, 1,296 k-points, spin-polarised, 1 step): 4 to 16 s each on 16 vCPUs, summing to 70 s."]}}